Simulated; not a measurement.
{"formula": "YVO4", "space_group": "I4_1/a", "property": "barrier to an ion's migration", "of": {"ion": "Y", "charge": 3, "mechanism": "vacancy", "path": "the easiest"}, "method": {"name": "HSE06 in a supercell, on paths from nudged elastic bands in the learned potential PET-MAD", "program": "The DFT code, with UPET 0.3.1 and ASE 3.30 for the paths", "known_error": "In our tests on 21 barriers of charged defects in insulators, nearly all of them vacancies, HSE06 missed the measured one by 0.16 eV on average and was too low in 17, where r²SCAN missed by 0.13 eV; none of those had a charge of over 2, for which supercells err more."}, "notes": ["The barrier is the least energy, above the lowest form of one isolated vacancy, at which the hops that were found join into an endless path. The energy to make the vacancy, its binding to other defects, and zero-point motion are left out.", "The supercell has 96 atoms and repeats every 10.1 Å, with the crystal's lattice held. The vacancy is made by removing Y³⁺, against a uniform background charge, so no polaron goes with it. A real vacancy may take a lower charge than that. The lattice is r²SCAN's, and HSE06's own could give another barrier. The potential has no notion of charge, so its own energies may be those of another charge.", "The potential's own figures and the size corrections come from structures that the learned potential PET-MAD relaxed and DFT didn't. The potential was trained on r²SCAN, and has no notion of charge.", "Each energy has its own size correction, for the strain between the defect and its periodic copies, which the potential finds in a cell of 192 atoms. By a sum over point charges, the charge's interaction with its copies makes the barrier too high by about 1.4 eV divided by the static permittivity, which wasn't calculated.", "HSE06 samples the supercell's whole zone with one special k-point.", "The search follows a limited number of forms and hops, and can miss a lower path.", "Fixed settings of the search for hops, unless a run says otherwise: BFGS relaxes the defect's forms to 0.015 eV/Å or for 150 steps, whichever comes first. Each hop is first relaxed halfway along, in up to 5 of the roomiest ways past the atoms in between. Only hops that may bear on a barrier, and a few more, get a band, by one of those ways. Another way gets one only if its middle lies below that band's top, so a lower way can be missed. A band starts with 5 to 9 images between its ends, and has springs of 1 eV/Å² and the improved tangent. FIRE moves it to 0.3 eV/Å or for 25 steps, and then, with its top image climbing and looser limits for the others, to 0.04 eV/Å or for 80 steps. A band that passes a resting place is split there. A top image that hasn't settled is then moved on its own, by BFGS. A hop is given up if its ends relax to other places, if over 0.12 eV/Å is left on its top image, or if an atom jumps over 2.2 Å between images. In a larger cell BFGS relaxes each form and saddle to 0.01 eV/Å or for 110 steps, with a saddle kept from moving along its unstable mode, or along its band if none is found. It counts as lost there if its fastest atom's distance to one of its 4 nearest neighbours changes by over 0.3 Å. Any band still running 120 minutes into the search is stopped, and so is any relaxation at 180 minutes.", "Fixed settings of the denser bands in PET-MAD: up to 12 hops that still have no saddle, and may decide the easiest path or the barrier that was asked for, get such bands from two starts, and keep the lower. Those have 7 to 35 images between their ends, whatever number the run has set, and springs of 5 eV/Å². FIRE moves them whole for up to 250 steps, and only then do their top images climb, by BFGS. They are given up 220 minutes into the search, and in this potential the search's other two limits on time are 180 minutes longer than usual.", "Fixed settings of DFT's correction of a hop: it takes up to 10 quasi-Newton steps, which start from the potential's force constants and move no atom over 0.2 Å. They end once the next is predicted to change the energy by under 0.02 eV, or 0.06 after the last that is allowed, and that change is added. A saddle whose first forces reach 0.15 eV/Å (rms) is also tested by a step off it, if any step is left. HSE06 takes its own such steps after the semilocal functional's, from that one's geometry and force constants wherever it has settled the cell.", "The remaining notes are on the crystal's structure and ground state.", "A real form can lie above another if it is made at high pressure or temperature. DFT can also misrank two forms, as r²SCAN puts rutile above anatase, and hcp Co above bcc.", "In our tests on thirteen oxides of pentavalent V, the gap in r²SCAN was from 13% narrower than the measured one to 30% wider, and more often wider."], "structure": {"origin_choice": 2, "cell": {"a": 5.028, "c": 11.203}, "sites": [["Y", "4a", 0, 0.25, 0.125], ["V", "4b", 0, 0.25, 0.625], ["O", "16f", 0.1446, 0.0034, 0.2946]], "relaxed_in": "r²SCAN", "starting_structure": "a calculated one from the Materials Project"}, "values": {"barrier_eV": 2.69, "path_crosses_the_crystal": "in all three directions", "hops_calculated_in_DFT": [{"between": "two Y sites", "length_Å": 3.76, "direction": "along ⟨201⟩", "saddle_above_the_lowest_form_eV": 2.69}], "neighbours_of_the_moving_ion": {"at_the_limiting_saddle": "4 O at 2.04 to 2.25 Å", "nearest_other_atom_there": "O at 2.92 Å", "nearest_O_there_had_they_not_moved": "1.43 to 2.39 Å", "nearest_O_when_it_is_on_its_lattice_site": "8 at 2.37 Å"}, "size_correction_in_the_barrier_eV": -0.11, "by_the_learned_potential_alone": {"barrier_eV": 2.77, "energies_along_the_limiting_hop_without_size_correction_eV": [0.0, 0.42, 1.13, 2.08, 2.88, 1.96, 1.02, 0.35, 0.0], "limiting_hop_bows_by_Å": 0.2}}, "ground_state": {"method": "r²SCAN", "program": "dft", "energy_above_hull_meV_per_atom": 24, "magnetic_order": "none"}, "notes_on_the_results": {"notes": ["For comparison, r²SCAN by the DFT code puts the limiting saddle 2.89 eV above the same form of the vacancy, with the same correction for the cell's size, where HSE06 has 2.69.", "On the vacancy as r²SCAN had relaxed it, HSE06 found forces of 0.44 eV/Å (rms), and took 1 step, which moved atoms by up to 0.04 Å. On the saddle as r²SCAN had relaxed it, HSE06 found forces of 0.44 eV/Å (rms), and took 1 step, which moved atoms by up to 0.10 Å.", "Of 2 candidate hops, the potential has a finished band for each. With no correction for the cell's size, it has the limiting hop's top at 2.88 eV. The lowest hop that this calculation left to the potential is one of 5.03 Å along a, with its top at 3.68 eV.", "In the supercell the potential has 2.88 eV for the saddle that limits its own easiest path, and on the same structures, with no atom moved, a second potential, PET-OMat, has 2.96 eV.", "The remaining notes are on the crystal's structure and ground state.", "The crystal lies 24 meV per atom above another structure of this formula, a measured one (COD 9009764) in space group I4_1/amd."]}, "run_times": {"this_property": ["HSE06 single point, 6 runs: from 6 s (12 atoms, 3×3×3 k-mesh) to 71 s (95 atoms, 1 k-point, charged cell) on 16 vCPUs (AMD EPYC), summing to 5.7 min.", "r²SCAN single point (12 atoms, 3×3×3 k-mesh): 5 s on 4 vCPUs (AMD EPYC).", "The learned potential PET-MAD, relaxations and nudged elastic bands for a vacancy's hops, then single points of the smaller cell in PET-OMat (95 atoms, at least 2 paths, minima and saddles relaxed again with 191 atoms): 2.6 min on 16 vCPUs (Intel Xeon).", "The learned potential PET-MAD, finite-difference Hessian to precondition DFT's steps, 2 runs (95 atoms): 2.6 min each on 4 vCPUs (AMD EPYC).", "r²SCAN single point, 4 runs (95 atoms, 1 k-point, charged cell): 26 to 36 s each on 4 vCPUs (AMD EPYC), summing to 2.2 min.", "Together these used 2.7 vCPU-hours."]}}